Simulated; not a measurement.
{"formula": "ZnCrO(AsO4)", "space_group": "Pnma", "property": "a calculation that gave no result", "of": {"calculation": "magnetocrystalline anisotropy", "settings": {"functional": "r2SCAN", "self-consistent": false}}, "method": {"name": "magnetocrystalline anisotropy, for the crystal as relaxed in r²SCAN+U (U = 1 eV on Cr)", "program": "dft"}, "notes": ["The remaining notes are on the crystal's structure and ground state.", "In our tests on oxides, the gap in r²SCAN with a U missed measured ones by 0.5 eV on average, and was about as often too wide as too narrow.", "r²SCAN+U can choose the wrong magnetic order, or give one to a crystal that really has none."], "caution": "The crystal's structure or ground state is in some doubt; see the notes after the results.", "structure": {"cell": {"a": 7.665, "b": 6.139, "c": 8.134}, "sites": [["Zn", "4c", 0.0257, 0.25, 0.3093], ["Cr", "4a", 0, 0, 0], ["As", "4c", 0.3486, 0.25, 0.8246], ["O", "4c", 0.0112, 0.25, 0.54], ["O", "4c", 0.1496, 0.25, 0.9181], ["O", "4c", 0.3899, 0.25, 0.3925], ["O", "8d", 0.142, 0.5224, 0.2072]], "relaxed_in": "r²SCAN+U (U = 1 eV on Cr)", "starting_structure": "a calculated one from the Materials Project"}, "ground_state": {"method": "r²SCAN+U", "program": "dft", "energy_above_hull_meV_per_atom": 63, "magnetic_order": "ferromagnetic", "kind_of_order_is_decided_in_this_method": false}, "notes_on_the_results": {"notes": ["The anisotropy is not settled, since the spins' response to spin–orbit coupling comes out unstable. An unstable response may be the method's fault, or the calculated collinear order may be no minimum.", "The remaining notes are on the crystal's structure and ground state.", "The crystal's relaxation began in space group P2_12_12_1 with 32 atoms in the primitive cell, and ended within 0.03 Å of the higher symmetry of space group Pnma.", "The magnetic order is undecided, since the lowest states are too close to rank with confidence."]}, "run_times": {"this_calculation": ["r²SCAN single point with force-theorem magnetic anisotropy, stopped by an error, 3 runs (32 atoms, 36 k-points, spin-polarised): 1.7 to 2.4 min each on 16 vCPUs (AMD EPYC), summing to 6.2 min."]}}